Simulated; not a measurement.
{"formula": "Rb2Te2", "space_group": "Pbam", "property": "spin–orbit splittings at the band edges", "method": {"name": "r²SCAN with spin–orbit coupling", "program": "dft", "known_error": "In our tests on 11 semiconductors with no atom heavier than tellurium, r²SCAN's split-off energies were typically 5% under the measured ones (in Carrier and Wei, arXiv:cond-mat/0403409), while its gaps are usually too narrow, and its spin splittings have had only one test against measurement (Sakano et al., arXiv:1205.3005)."}, "notes": ["The bands, and so the gap, were made self-consistent with spin–orbit coupling, with no atom moved.", "The crystal has an inversion, which with time reversal keeps every level twofold, so no band's spins are split.", "Coordinates of k are in the reciprocal axes of the conventional cell.", "The remaining notes are on the crystal's structure and ground state.", "Without spin–orbit coupling, a narrow gap in r²SCAN+rVV10 of a compound of Sb, Te, Hg or Tl can be too wide as well as too narrow."], "caution": "The crystal's structure or ground state is in some doubt; see the notes after the results.", "values": {"r²SCAN_gap_without_the_coupling_eV": 1.18, "r²SCAN_gap_with_the_coupling_eV": 1.14, "valence_top_at": "Γ", "conduction_bottom_at": "near k = (0.19, 0, 0)", "valence_spin_splitting_meV": 0, "valence_spin_splitting_coefficient_α_eV_Å": 0, "conduction_spin_splitting_meV": 0, "conduction_spin_splitting_coefficient_α_eV_Å": 0}, "structure": {"cell": {"a": 5.774, "b": 11.036, "c": 4.845}, "sites": [["Rb", "4g", 0.1679, 0.1344, 0], ["Te", "4h", 0.1432, 0.3959, 0.5]], "relaxed_in": "r²SCAN+rVV10", "starting_structure": "a calculated one from the Materials Project"}, "ground_state": {"method": "r²SCAN+rVV10", "program": "dft", "energy_above_hull_meV_per_atom": 0, "magnetic_order": "none"}, "notes_on_the_results": {"notes": ["Without the coupling, neither edge is a threefold level that lies clear of the other bands, so no split-off energy is given.", "The remaining notes are on the crystal's structure and ground state.", "Only estimates put some other structures of this formula higher, so one may still be lower. They rest on stored DFT results in the DFT code's r²SCAN, shifted by a fit to the scale of the DFT code's r²SCAN+rVV10. Only the shift depends on structures that a learned potential relaxed."]}, "run_times": {"this_property": ["r²SCAN single point, 2 runs (8 atoms): 11 s (36 k-points) and 13 s (120 k-points) on 4 vCPUs (AMD EPYC).", "r²SCAN single point with band energies, 3 runs (8 atoms, 36 k-points): from 13 s (bands at 11 k-points) to 33 s (bands at 71 k-points) on 4 vCPUs, summing to 60 s.", "r²SCAN+SOC single point with band energies (8 atoms, 36 k-points, with a search for the band edges over many further k-points): 12 s on 16 vCPUs (AMD EPYC).", "Together these used 8.8 vCPU-minutes."]}}